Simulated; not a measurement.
{"formula": "Y4BSeS2", "space_group": "I-4m2", "property": "orbital make-up of the electronic states", "method": {"name": "r²SCAN, with Löwdin's projections of the states", "program": "our DFT code", "known_error": "In our tests on 61 crystals, our DFT code and VASP agreed within 0.05 eV on a centre and 1 point on a share nine times in ten, but another choice of orbitals often changes a share by 10 to 60% of itself, and typically moves a centre by 0.1 eV, or by 0.3 for an early metal's d and 0.7 for a metal's p."}, "notes": ["Our DFT code projects the states on free atoms' orbitals, made orthogonal by Löwdin's method, and our own script averages over energy, so counts and shares are approximate.", "A shell's centre is the mean energy of the middle 80% of its filled states, over all its element's atoms, and its marks are the means around their 10% and 90% points. Its count includes its share of the bonds, so a formally empty shell has one too.", "Energies are from the Fermi level, and states are counted down to −17 eV. A shell may have gaps between its marks, so its centre is a mean and needn't be a level. Weight in a distant band can pull a mark far out, and the centre too.", "Densities of states are of both spins, and are converged to about 5%, except beside narrow peaks and in dips. Those at the Fermi level are averaged over about 0.1 eV, so beside a steep edge they take in its tail.", "The rest of the states lies in shells that aren't named, such as most elements' outer s, or in no orbital, as between the atoms. Most metals' empty p shells aren't projected on, so their neighbours' counts and shares take in part of that weight.", "The d shell of Y is wide enough to take in part of the neighbours' states, so its weight in the filled states and at the Fermi level can be too high.", "These states are calculated without spin–orbit coupling, which would split Se 4p."], "structure": {"cell": {"a": 5.559, "c": 11.196}, "sites": [["Y", "4e", 0, 0, 0.2307], ["Y", "4f", 0, 0.5, 0.5042], ["B", "2a", 0, 0, 0], ["Se", "2c", 0, 0.5, 0.25], ["S", "2b", 0, 0, 0.5], ["S", "2d", 0, 0.5, 0.75]], "relaxed_in": "r²SCAN", "starting_structure": "a calculated one from the Alexandria database"}, "values": {"filled_shells": {"Y 4d": {"electrons_per_atom": 2.0, "centre_eV": null, "lower_mark_eV": null, "upper_mark_eV": -0.7}, "B 2p": {"electrons_per_atom": 2.6, "centre_eV": -1.17, "lower_mark_eV": -1.9, "upper_mark_eV": -0.6}, "Se 4p": {"electrons_per_atom": 4.6, "centre_eV": -5.02, "lower_mark_eV": -6.2, "upper_mark_eV": -4.0}, "S 3p": {"electrons_per_atom": 4.7, "centre_eV": -4.93, "lower_mark_eV": -6.0, "upper_mark_eV": -4.0}}, "states_at_the_fermi_level_per_eV_per_atom": 0.24, "mean_states_per_eV_per_atom_in_ranges_from_the_fermi_level": {"−1.5 to 0 eV": 0.54, "−0.3 to 0 eV": 0.21, "0 to 0.3 eV": 0.28, "0 to 1.5 eV": 0.37}, "shares_at_the_fermi_level_percent": {"Y 4d": 73, "B 2p": 15, "S 3p": 4, "Se 4p": 2, "the rest": 6}, "states_at_the_fermi_level_per_eV_per_atom_of_its_element": {"Y 4d": 0.35, "B 2p": 0.29, "Se 4p": 0.039, "S 3p": 0.043}}, "ground_state": {"method": "r²SCAN", "program": "our DFT code", "energy_above_hull_meV_per_atom": 54, "magnetic_order": "none"}, "notes_on_the_results": {"notes": ["Part of Y 4d lies far down, among the s bands, which pull its lower mark down to −9.6 eV, and can pull its centre too, which comes out at −3.37 eV, so neither is given as a value.", "Within 1.5 eV of the Fermi level the density of states, per eV and atom and averaged over about 0.1 eV, is highest (1.17) at −1.20 eV. It stays above half of that from −1.53 to −0.93 eV, which reaches beyond those 1.5 eV. Within 1.5 eV of the Fermi level it is lowest (0.19) at −0.25 eV."]}, "run_times": {"this_property": ["Our DFT code, r²SCAN single point with density of states (8 atoms, 7×7×7 k-mesh, 13×13×13 k-mesh for the density of states): 21 s on 16 vCPUs (AMD EPYC)."]}}